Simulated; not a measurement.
{"formula": "Ba2Mn(OH)6", "space_group": "P2_1/c", "property": "refractive index and optical absorption", "method": {"name": "r²SCAN+U by independent particles, moved to HSE06's gap, without excitons, local fields, phonons or spin–orbit coupling", "program": "dft", "known_error": "We have no test on magnets, and in our tests on 54 other crystals with direct gaps over 1.2 eV, it missed the refractive index measured below the gap by 3% on average."}, "notes": ["In a magnet one shift for all transitions is crude, and those within an ion's own shell, which colour many such crystals, are missing.", "The onsets share the error of HSE06's gap. In our tests on eight chalcogenides of divalent manganese, HSE06 missed the measured gap by 0.3 eV on average, and was about 1 eV too narrow in the one oxide.", "The remaining notes are on the crystal's structure and ground state.", "In our tests on oxides of divalent Mn or Ni, the gap in r²SCAN with a U was mostly too narrow, by up to 1.8 eV.", "r²SCAN+U can choose the wrong magnetic order, or give one to a crystal that really has none."], "structure": {"cell": {"a": 6.031, "b": 6.395, "c": 10.409, "beta": 124.83}, "sites": [["Ba", "4e", 0.27, 0.0619, 0.7467], ["Mn", "2a", 0, 0, 0], ["O", "4e", 0.1671, 0.0198, 0.2493], ["O", "4e", 0.2226, 0.7205, 0.0379], ["O", "4e", 0.3598, 0.2138, 0.0458], ["H", "4e", 0.3175, 0.5733, 0.8154], ["H", "4e", 0.3157, 0.7109, -0.0127], ["H", "4e", 0.284, 0.174, 0.4697]], "relaxed_in": "r²SCAN+U (U = 1.7 eV on Mn)", "starting_structure": "a measured one from the Crystallography Open Database"}, "values": {"refractive_index_at_long_wavelengths": 1.72, "electronic_permittivity": 2.97, "refractive_index_at_589_nm": 1.74, "birefringence_at_long_wavelengths": 0.008, "birefringence_at_589_nm": 0.009, "abbe_number": 48, "onset_of_direct_absorption_at_1_per_μm_eV": 5.0, "onset_above_band_gap_eV": 1.06, "onset_of_direct_absorption_at_10_per_μm_eV": 6.34, "direct_absorption_at_589_nm_per_μm": 0, "efficiency_of_an_ideal_solar_cell_0.5_μm_thick_by_direct_absorption_percent": 0.0}, "ground_state": {"method": "r²SCAN+U", "program": "dft", "energy_above_hull_meV_per_atom": 0, "magnetic_order": "antiferromagnetic"}, "notes_on_the_results": {"notes": ["Every transition is moved up by 0.94 eV, which makes the least direct gap 3.96 eV, as in HSE06. The band gap in HSE06 is 3.94 eV, and without phonons nothing is absorbed between the two.", "The transition across r²SCAN+U's least direct gap, at Γ, is forbidden or nearly so: its Kane energy 2|p|²/m is under 0.01 eV. The first transition at that point whose mean Kane energy is 1 eV or more lies 2.15 eV higher.", "Direct absorption that is under 1 per μm, but can still matter in a thick piece, begins at the least direct gap of 3.96 eV.", "Some polarisation reaches 1 per μm at 4.82 eV, and at 5.16 eV all of them do, a spread of 0.34 eV. The first polarisation lies nearly perpendicular to the ab plane and the last at 12° from a, 85° apart.", "Up to 11 eV, the mean ε₂, smoothed, has a peak of 3.5 at 8.8 eV."]}, "run_times": {"this_property": ["HSE06 single point with band energies (30 atoms, 18 k-points, bands at 6 k-points, spin-polarised): 57 s on 16 vCPUs (Intel Xeon).", "r²SCAN+U single point with independent-particle optics, 2 runs (30 atoms, 120 k-points, spin-polarised): 70 s (1 k-point for the optics, 74 empty bands) and 33 min (108 empty bands) on 16 vCPUs (AMD EPYC).", "Together these used 9.5 vCPU-hours."]}}